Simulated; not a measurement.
{"formula": "La2YHfP4", "space_group": "P2/m", "property": "plasma frequency and Fermi velocity", "method": {"name": "r²SCAN", "program": "The DFT code and BoltzTraP2 26.3.1", "known_error": "In our tests on 28 metals, its plasma frequencies missed the measured ones by 13% in the median and were mostly too high, most of all in the magnets Fe and FeSn, at 1.7 and 2.6 times the measured."}, "notes": ["BoltzTraP2 interpolated the bands from 784 irreducible k-points. The sums over the Fermi surface are at 300 K, without spin–orbit coupling. The plasma frequency is Drude's, unscreened. All electrons are taken to have one mean free path λ, which isn't calculated. Correlations that make electrons heavier are left out."], "values": {"plasma_frequency_eV": 3.81, "rms_fermi_velocity_1e5_m_per_s": 7.66, "resistivity_times_mean_free_path_1e-16_ohm_m2": 26.1, "lowest_plasma_frequency_eV": 3.74, "highest_plasma_frequency_eV": 3.89, "resistivity_times_mean_free_path_along_best_axis_1e-16_ohm_m2": 25.4, "resistivity_times_mean_free_path_along_worst_axis_1e-16_ohm_m2": 27.0}, "structure": {"cell": {"a": 7, "b": 4.037, "c": 7.064, "beta": 109.12}, "sites": [["La", "1a", 0, 0, 0], ["La", "1e", 0.5, 0.5, 0], ["Y", "1f", 0, 0.5, 0.5], ["Hf", "1g", 0.5, 0, 0.5], ["P", "2m", 0.2538, 0, 0.7267], ["P", "2n", 0.2701, 0.5, 0.2795]], "relaxed_in": "r²SCAN", "starting_structure": "a calculated one from the Alexandria database"}, "ground_state": {"method": "r²SCAN", "program": "dft", "energy_above_hull_meV_per_atom": 30, "magnetic_order": "none"}, "notes_on_the_results": {"notes": ["The plasma frequency is 3.89 eV along b, 3.79 at 3° from c and 3.74 at 3° from the normal to the bc plane, with a root mean square of 3.81. On their own k-mesh, these sums have 0.22 states per eV and atom at the Fermi level.", "The resistivity times λ is 25.4 × 10⁻¹⁶ Ω m² along b, 26.0 at 11° from the normal to the ab plane and 27.0 at 11° from a, with a harmonic mean of 26.1."]}, "run_times": {"this_property": ["r²SCAN single point with band energies, 5 runs (8 atoms, 240 k-points): from 9 s (bands at 298 k-points) to 19 s (bands at 784 k-points) on 16 vCPUs (AMD EPYC), summing to 65 s.", "BoltzTraP2, band interpolation and Boltzmann transport, 3 runs (8 atoms, 2 bands): from 3 s (113 irreducible k-points) to 4 s (784 irreducible k-points) on 4 vCPUs (AMD EPYC), summing to 10 s.", "Together these used 18 vCPU-minutes."]}}